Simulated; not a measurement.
{"formula": "Ni7Cu", "space_group": "Fm-3m", "property": "magnetocrystalline anisotropy and orbital moments", "method": {"name": "r²SCAN with spin–orbit coupling, by second variation with a local stand-in for r²SCAN's exchange–correlation kernel in the spins' response", "program": "dft", "known_error": "We haven't tested its orbital moments against measurements."}, "notes": ["Orbital moments are means over a site's atoms, within atomic spheres, in second variation, and positive where parallel to the atom's spin.", "The finest k-mesh has 432 points, with 58 empty bands and a smearing of 0.1 eV.", "An element's sites are numbered as they come in the structure.", "The remaining notes are on the crystal's structure and ground state.", "r²SCAN can give a metal moments that are too large, or that the real one lacks, and can choose the wrong order."], "structure": {"cell": {"a": 6.974}, "sites": [["Ni", "4a", 0, 0, 0], ["Ni", "24d", 0, 0.25, 0.25], ["Cu", "4b", 0.5, 0.5, 0.5]], "relaxed_in": "r²SCAN", "starting_structure": "a calculated one from the Alexandria database"}, "values": {"anisotropy_constant_MJ_per_m3": null, "spin_magnetisation_T": 0.63, "orbital_moments_μB": {"spins along a": {"Ni1": 0.046, "Ni2": 0.046}}}, "ground_state": {"method": "r²SCAN", "program": "dft", "energy_above_hull_meV_per_atom": 28, "magnetic_order": "ferromagnetic"}, "notes_on_the_results": {"notes": ["Spin–orbit coupling is added to the collinear state by second variation. In r²SCAN the spin moments within atomic spheres are Ni1 0.80, Ni2 0.71 μB.", "The crystal and its order are cubic, so to second order in the coupling no direction is favoured. The fourth-order constant that is left isn't calculated. In a metal it is usually some hundredths of a MJ/m³, but can be much more where an atom has a large orbital moment."]}, "run_times": {"this_property": ["r²SCAN single point with force-theorem magnetic anisotropy (8 atoms, 432 k-points, spin-polarised): 32 s on 4 vCPUs (AMD EPYC)."]}}